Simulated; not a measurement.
{"formula": "EuI2", "space_group": "Pnma", "property": "lattice thermal conductivity", "of": {"temperature_K": 600}, "method": {"name": "the phonons' Boltzmann equation with three-phonon, four-phonon and isotope scattering but none by spins, and wave-like tunnelling between branches, on forces from r²SCAN+rVV10", "program": "The DFT code, phono3py 4.13 and FourPhonon 1.3, with our own scripts for the force constants", "known_error": "In our tests near 300 K, some in PBEsol, crystals that were too anharmonic for this method or had imaginary modes came out at 0.3 to 4 times the measured value."}, "notes": ["Wavevectors q are in the reciprocal axes of the conventional cell.", "The values leave out spin–orbit coupling.", "The remaining notes are on the crystal's structure and ground state.", "r²SCAN can make the volume of a compound of divalent Eu 5% too small.", "r²SCAN puts europium's filled 4f states too high, so the real gap may be much wider than r²SCAN's.", "With spin–orbit coupling a gap in r²SCAN+rVV10 is usually too narrow, so it needn't be nearer the real one than the gap without.", "r²SCAN+rVV10 can choose the wrong magnetic order, or give one to a crystal that really has none."], "caution": "Some of these results are doubtful; see the notes after them.", "values": {"conductivity_W_per_m_K": null}, "structure": {"cell": {"a": 12.215, "b": 4.789, "c": 8.337}, "sites": [["Eu", "4c", 0.1729, 0.25, 0.129], ["I", "4c", 0.3815, 0.25, 0.8815], ["I", "4c", 0.3938, 0.25, 0.3712]], "relaxed_in": "r²SCAN+rVV10", "starting_structure": "a measured one from the Crystallography Open Database"}, "ground_state": {"method": "r²SCAN+rVV10", "program": "dft", "energy_above_hull_meV_per_atom": 0, "magnetic_order": "ferromagnetic"}, "notes_on_the_results": {"notes": ["The conductivity isn't settled at 600 K, since in displacements as large as thermal motion's the cubic forces are 34.9% of the harmonic ones, and we trust this perturbation theory only up to 30%. The fitted force constants give no imaginary phonon.", "The solution itself came to 0.51 W/(m K), as a mean over directions. That and the figures below may be far off, and count as no values. In our tests, crystals that were too anharmonic mostly came out at 0.4 to 0.9 times their measured conductivities, but CuI at 4 times. The force constants were fitted to the forces in 118 randomly displaced supercells, with Born charges found by perturbation theory with PBEsol+U, on the crystal as relaxed in that.", "By direction, the solution came to 0.45 W/(m K) along a, 0.51 along b and 0.57 along c.", "The forces are those of its ferromagnetic order at 0 K. Heat that the spins carry is left out, and so is their scattering of phonons. In our test at 300 K, MnF₂, MnO and MnTe, and NiO and Fe₂O₃ with a U, came out at 0.7 to 1.4 times their measured conductivities, but Cr₂O₃ at 3.4 times.", "The heat capacity is 1.02 MJ/(m³ K). In displacements as large as classical thermal motion's, the cubic forces are 35% of the harmonic ones. The strongest bonds set that figure, which says little of a loosely held atom. Over all the modes, most of which carry little heat, the phonons' widths are on average 6.6% of their frequencies. Four-phonon collisions make 14% of the scattering of those that carry the heat.", "Half of the heat is carried by phonons below 21 cm⁻¹, and nine tenths below 61, in a spectrum that reaches 128. Half is carried by free paths of over 11 nm, in modes that hold 1.1% of the heat capacity. Half is carried by phonons that are faster than 1.3 km/s, and half by those that live longer than 7.6 ps. These medians follow whichever modes still carry the heat, so more scattering can raise them.", "By frequency, in steps of 10 cm⁻¹ from zero, the shares of the heat are 17, 28, 22, 13, 6, 3, 1, 3 and 3%, with 3% above 90. By branch, counted from the lowest at each wavevector, the first 6 carry 23, 22, 25, 5, 5 and 2%, and the other 30 together 18%.", "These are the 8 modes with the largest shares of the heat on this mesh of 675 wavevectors, each with its number of equivalent wavevectors, its frequency, speed and lifetime, and their joint share: branch 3 at q = (0, 0, 1/9), ×2, 13 cm⁻¹, 2.8 km/s, 50 ps, 4.0%; branch 3 at q = (0, 1/15, 0), ×2, 10 cm⁻¹, 2.1 km/s, 60 ps, 3.0%; branch 1 at q = (0, 1/15, 1/9), ×4, 9 cm⁻¹, 1.3 km/s, 81 ps, 2.7%; branch 2 at q = (0, 1/15, 0), ×2, 7 cm⁻¹, 1.6 km/s, 82 ps, 2.2%; branch 2 at q = (1/5, 1/15, 1/9), ×8, 13 cm⁻¹, 1.6 km/s, 24 ps, 2.1%; branch 3 at q = (0, 1/15, 1/9), ×4, 15 cm⁻¹, 2.5 km/s, 18 ps, 2.1%; branch 2 at q = (1/5, 0, 0), ×2, 9 cm⁻¹, 1.5 km/s, 65 ps, 2.1%; branch 3 at q = (1/5, 1/15, 1/9), ×8, 21 cm⁻¹, 2.4 km/s, 8.8 ps, 1.8%. The modes nearest Γ also stand for the longer waves that the mesh misses, so their shares, and those of the lowest frequencies, depend on the mesh.", "It would be 14% higher without four-phonon scattering, the same with one isotope of each element, and 1% lower by relaxation times, which treat every collision as resisting the flow. Tunnelling between modes gives 20% of it, or 0.10 W/(m K), which is left out of the shares of the heat above. Tunnelling isn't calculated again for any figure in grains, with one isotope or without four-phonon scattering. Our own correction for the longest sound waves, which phono3py's mesh samples poorly, gives 10% of the conductivity. In grains of 100 nm, whose walls scatter every phonon, it is 0.43 W/(m K), or 84% as much.", "At 600 K its phonons are strongly damped. Heat then also shifts their frequencies, which is left out, and can change the value by a third or more.", "A separate calculation of its harmonic spectrum, by frozen waves, found no imaginary mode at its own wavevectors."]}, "run_times": {"this_property": ["Drawing of randomly displaced supercells: 2 s on 4 vCPUs (Intel Xeon).", "r²SCAN+rVV10 single point, 122 runs (spin-polarised): from 2.5 min (48 atoms, 4 k-points) to 23 min (60 atoms, 8 k-points) on 16 vCPUs, summing to 14 h.", "PBEsol+U single point (12 atoms, 24 k-points, spin-polarised): 36 s on 4 vCPUs (Intel Xeon).", "PBEsol+U relaxation (12 atoms, 24 k-points, spin-polarised, 6 steps): 3.5 min on 4 vCPUs (AMD EPYC).", "PBEsol+U relaxation (12 atoms, 96 k-points, spin-polarised, 2 steps): 60 s on 16 vCPUs (Intel Xeon).", "PBEsol+U single point with band energies (12 atoms, 96 k-points, bands at 54 k-points, spin-polarised): 50 s on 16 vCPUs (Intel Xeon).", "PBEsol+U single point with band energies (12 atoms, 96 k-points, bands at 4 k-points, spin-polarised): 59 s on 4 vCPUs (AMD EPYC).", "PBEsol+U DFPT permittivity and Born charges with their ground state (12 atoms, 24 k-points, 240-point k-mesh for the field's response in a reduced basis, spin-polarised): 7.5 min on 16 vCPUs (AMD EPYC).", "phono3py and FourPhonon, phonon Boltzmann transport with three-phonon scattering and randomly sampled four-phonon processes, after a fit of force constants to given forces (12 atoms, 675 three-phonon q-points): 3.1 min on 16 vCPUs (AMD EPYC).", "Together these used 232 vCPU-hours."]}}